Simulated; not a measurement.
{"formula": "Li2IrSi3", "space_group": "P6_3/mmc", "property": "Mössbauer parameters", "of": {"nucleus": "193Ir"}, "method": {"name": "r²SCAN", "program": "dft", "known_error": "These runs use's own PAW data, which differ from the ground state's."}, "notes": ["Spin–orbit coupling is left out, which can move the gradients at and beside Ir. In our tests it moved some heavy elements' by next to nothing, and Bi's in Bi₂Se₃ by over half.", "The line was fitted to shifts from −2.26 to +0.26 mm/s, so one outside that range may be further off."], "values": {"sites": {"Ir": {"isomer_shift_mm_per_s": 0.35, "quadrupole_splitting_mm_per_s": -2.17, "Vzz_1e21_V_per_m2": -14.1, "asymmetry": 0, "Vzz_axis": "along c"}}}, "structure": {"cell": {"a": 4.983, "c": 7.87}, "sites": [["Li", "4f", "1/3", "2/3", 0.0582], ["Ir", "2a", 0, 0, 0], ["Si", "6h", 0.829, 0.658, 0.25]], "relaxed_in": "r²SCAN", "starting_structure": "a calculated one from the Open Quantum Materials Database"}, "ground_state": {"method": "r²SCAN", "program": "dft", "energy_above_hull_meV_per_atom": 0, "magnetic_order": "none"}, "notes_on_the_results": {"notes": ["The parameters are for atoms at rest. Velocities are for the γ ray of 73 keV. The splitting has the sign of eQVzz, for the ground level's tabulated quadrupole moment Q of +751 mb (Stone, IAEA, INDC(NDS)-0833, 2021).", "By Löwdin's projections in the DFT code, Ir's d orbitals hold 8.21 electrons, and dxy + dx²−y² − (dxz + dyz)/2 − dz² is +0.27, with z along the axis of Vzz. These counts move charge from anions to cations, so they compare only between sites with like neighbours, and to about 0.03 electron. A positive imbalance makes Vzz more positive, but uneven p orbitals, which aren't counted, often outweigh it.", "The isomer shift is against Ir metal, from the density at the nucleus by a straight line that is fitted to the measured shifts of 7 sites. So few sites make the known error itself unsure, and five of them are complex ions, which we calculated in salts of our own choice."]}, "run_times": {"this_property": ["r²SCAN single point with electric field gradients (12 atoms, 1,352 k-points): 35 s on 4 vCPUs (Intel Xeon).", "r²SCAN single point with electric field gradients on a coarser k-mesh as a check (12 atoms, 700 k-points): 24 s on 4 vCPUs (Intel Xeon).", "r²SCAN single point (12 atoms, 700 k-points): 12 s on 4 vCPUs (AMD EPYC).", "Together these used 4.7 vCPU-minutes."]}}